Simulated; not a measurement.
{"fragment": "MoF3", "formula": "MoF3", "covered_by": "Si*, 24 in the cell, or 17.7 a nm²", "face": "Mo₃Si(110)", "about": "Part of a network of reactions for the thermal atomic layer deposition of Mo3Si on itself. The slab was cut from the crystal at rev-vdW-DF2's lattice (a = 4.891 Å), and is 6.7 Å thick, with its lowest 44% of atoms held and Si outermost. In rev-vdW-DF2 it had the lowest surface energy of 15 endings of 5 low-index faces that aren't polar, each in its smallest cell, at chemical potentials midway between those of the film's equilibria with its two neighbouring solids. In rev-vdW-DF2's tests of this slab with Cl, CO and an adatom, a finer k-mesh than the energies' moved an energy of adsorption by up to 0.008 eV (0.5%), a wider cell (where the site was the same) by 0.005 eV (0.3%), and more held layers by 0.05 eV (3.1%), where the percentages are of those energies' mean size.", "method": "Plane-wave PAW DFT in our DFT code. rev-vdW-DF2 made the structures and vibrations, from starts that learned potentials proposed, and r²SCAN+rVV10, optB88-vdW and RPBE are single points on those structures. optB88-vdW is close kin to rev-vdW-DF2, so their agreement shows little. RPBE has no dispersion, so it binds large fragments too weakly, to the slab and to each other. A star marks what is adsorbed. Energies are electronic, with no zero-point energy unless they say so. PET-MAD ran with D3 dispersion. The slab is Mo48Si24, with its lowest 32 atoms held, in a cell of 1.35 nm² by 25 Å, with a dipole correction. Its k-mesh is 2×2 shifted for structures and 3×3 shifted for energies, which are extrapolated from a Gaussian smearing of 0.2 eV. Each energy had a search for lower electronic states. rev-vdW-DF2's also tested for a magnet, and the other methods have spin only where it found one. In a bond or a structure the slab's atoms are marked (s) and the layer's (l), and z is from the slab's highest atom under the layer alone. Atoms count as bonded within 1.22 times the sum of their covalent radii plus 0.1 Å, and hollows of different stacking aren't told apart. Wavenumbers are with the slab held still, so by the reduced mass the stretch of a bond to one of its atoms is too low, by up to about half where that atom is much the lighter. The layer is held still too, so the stretch of a heavy atom's bond to one of its light atoms can be several times too low. The layer serves as the surface. Its atoms stay near their places in the lowest arrangement found in which all touch the slab, and none of the slab's moves by over about 1.8 Å. Each energy is taken against that layer alone. Whatever the equation names is added to the whole layer. Whether such a layer would form, or last at a process's temperature, isn't tested here.", "the_layer_alone_in_rev-vdW-DF2": {"copies_by_their_bonds": {"Si to 1 Si": 7, "Si to 3 Mo and 2 Si": 5, "Si to 2 Mo and 2 Si": 4, "Si to 1 Mo": 3, "Si to 2 Mo and 1 Si": 2, "Si to 3 Mo and 1 Si": 2, "Si to 3 Mo and 3 Si": 1}, "contacts_of_bonding_length_between_copies": {"Si–Si": 40}}, "known_errors": ["Against 9 binding energies of H, O and small molecules on Ru, Rh and Ir, derived from measurements, the mean absolute error was 0.33 eV (29% of the mean size) in rev-vdW-DF2, 0.49 (43%) in r²SCAN+rVV10, 0.33 (29%) in optB88-vdW and 0.29 (25%) in RPBE. In rev-vdW-DF2, all of them were too strong. RPBE's error is mostly that of NH₃ and two alkanes, which it binds too weakly or not at all. In rev-vdW-DF2, 7 differences between them of over 0.2 eV (0.61 on average) were 25% off, and 100% had the right sign. So rev-vdW-DF2 missed our pass mark (0.2 eV and 25%, with differences under 50% off and 85% right in sign). Trends between faces are barely tested. No measured case had a halogen, a precursor or a large ligand, or was on Mo or a compound.", "In all 26 whole reactions that were checked against tabulated enthalpies (of metal halides, carbonyls and RuO₄), all four methods put the way from the gaseous precursor to the film too far uphill, by a mean 1.6 to 1.9 eV a molecule (47% to 57% of the mean size). Their spread doesn't show this error, and how it's shared among the steps is unknown.", "That check is of clean faces. Among spectators only two values were checked, water's binding among O on Ru and CO's barrier to burning among O on Rh (with 0.44 of a layer, against the measured 0.5), and the mean absolute error was 0.18 eV (20% of the mean size) in rev-vdW-DF2, 0.33 (37%) in r²SCAN+rVV10, 0.18 (21%) in optB88-vdW and 0.27 (30%) in RPBE. These are too few for a pass.", "A lower arrangement may exist. A fragment that is no step's reactant has seldom had such a start.", "Of 161 random states and tops on covered faces, a search twice as long from another seed found one lower by over 0.1 eV for 29 (18%), by 1.12 eV at most, and only a higher one for 25. It found one for 1 of the 2 that had none.", "In 14 random cases with no spin in the narrower cells, VASP's r²SCAN+rVV10 gave the saddles' heights over their two ends within 0.008 eV of this program's on average (1.0% of their mean size), and 0.04 eV at worst."], "search": "The learned potential PET-MAD relaxed 112 starts, and then 64 changes to the lowest. Another learned potential relaxed the lowest again, with more starts. DFT relaxed 4 of the proposed structures.", "reaction": "MoF3(g) → MoF3*", "its_energy_eV": {"covered": {"rev-vdW-DF2": -3.06, "r²SCAN+rVV10": -3.02, "optB88-vdW": -2.98, "RPBE": -1.98, "range": "1.08 eV, 39% of their mean size (0.08 eV without RPBE)", "signs": "agree"}, "clean": {"rev-vdW-DF2": -3.8, "r²SCAN+rVV10": -3.64, "optB88-vdW": -3.72, "RPBE": -2.59}}, "rise_from_the_clean_face_eV": {"rev-vdW-DF2": 0.74, "r²SCAN+rVV10": 0.62, "optB88-vdW": 0.74, "RPBE": 0.62, "range": "0.12 eV, 18% of their mean size (0.12 eV without RPBE)", "signs": "agree"}, "in_rev-vdW-DF2": {"bonded": "Mo to 4 Si; F to 1 Si", "bonded_on_the_clean_face": "Mo to 3 Mo and 3 Si; F to 1 Si (×2)", "bonds_to_the_slab_Å": {"Mo1–Si(l)": [2.45, 2.46, 2.59, 2.7], "F2–Si(l)": [1.71]}, "own_bonds_Å": {"Mo1–F2": 2.38, "Mo1–F3": 1.92, "Mo1–F4": 1.89}, "bader_charge_e": -0.88, "bader_charges_e": {"Mo1": 1.21, "F2": -0.85, "F3": -0.64, "F4": -0.6}, "work_function_eV": {"the_layer_alone": 4.65, "with_it": 5.21}, "structure_Å": "Mo1 0.00 0.00 3.53; F2 2.23 -0.71 3.99; F3 -1.85 0.52 3.62; F4 -0.05 -0.49 5.35; Si(l) -0.66 -1.76 1.96; Si(l) 0.81 2.06 2.47; Si(l) 1.80 -1.60 2.59; Si(l) -0.41 0.49 0.90"}, "doubts": ["Some of these results are doubtful; see the notes after them."], "notes_on_the_results": {"doubts": ["In rev-vdW-DF2 1 of 4 starts of MoF3* didn't stay as they were. The lowest of those became MoF* + 2 F*, 1.32 eV below the given state, which may be short-lived."]}, "run_times": ["a search for a fragment's layers with the learned potential PET-MAD (104 atoms): 2,033 s on 16 vCPUs (AMD EPYC).", "anneals by molecular dynamics, and relaxations with a learned potential, and not DFT (96 atoms): 96 s on one shared H100.", "relaxations with a learned potential, and not DFT, 2 runs (96 to 100 atoms): 3 to 27 s each on one shared H100.", "rev-vdW-DF2 relaxation of a slab in our DFT code, 9 runs (96 to 100 atoms): 106 to 522 s each on 16 vCPUs (AMD EPYC, Intel Xeon).", "rev-vdW-DF2 single point on a slab in our DFT code, with a search for lower electronic states, 5 runs (96 to 100 atoms): 51 to 782 s each on 16 vCPUs (AMD EPYC, Intel Xeon).", "a search for a fragment's poses with the learned potential PET-MAD (100 atoms): 998 s on 16 vCPUs (AMD EPYC).", "r²SCAN+rVV10 single point on a slab in our DFT code, with a search for lower electronic states, 2 runs (96 to 100 atoms): 280 to 365 s each on 16 vCPUs (AMD EPYC, Intel Xeon).", "optB88-vdW single point on a slab in our DFT code, with a search for lower electronic states, 2 runs (96 to 100 atoms): 65 to 88 s each on 16 vCPUs (AMD EPYC).", "RPBE single point on a slab in our DFT code, with a search for lower electronic states, 2 runs (96 to 100 atoms): 54 to 63 s each on 16 vCPUs (AMD EPYC, Intel Xeon).", "rev-vdW-DF2 force constants of an adsorbate by finite differences in our DFT code (100 atoms): 942 s on 16 vCPUs (Intel Xeon)."]}